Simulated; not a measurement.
{"formula": "TmIn", "space_group": "Pm-3m", "property": "plasma frequency and Fermi velocity", "method": {"name": "r²SCAN", "program": "Our DFT code and BoltzTraP2 26.3.1", "known_error": "In our tests on 28 metals, its plasma frequencies missed the measured ones by 13% in the median and were mostly too high, most of all in the magnets Fe and FeSn, at 1.7 and 2.6 times the measured."}, "notes": ["BoltzTraP2 interpolated the bands from 168 irreducible k-points. The sums over the Fermi surface are at 300 K, without spin–orbit coupling. The plasma frequency is Drude's, unscreened. All electrons are taken to have one mean free path λ, which isn't calculated. Correlations that make electrons heavier are left out.", "The remaining notes are on the crystal's structure and ground state.", "A real form can lie above another if it is made at high pressure or temperature. DFT can also misrank two forms, as r²SCAN puts rutile above anatase, and hcp Co above bcc.", "Tm is calculated as trivalent, with its 4f electrons held in the core, so their moment and levels are left out. Its PAW file is pslibrary's, regenerated with an added f projector that was set by agreement with VASP."], "structure": {"cell": {"a": 3.694}, "sites": [["Tm", "1a", 0, 0, 0], ["In", "1b", 0.5, 0.5, 0.5]], "relaxed_in": "r²SCAN", "starting_structure": "a measured one from the Crystallography Open Database"}, "values": {"plasma_frequency_eV": 4.66, "rms_fermi_velocity_1e5_m_per_s": 6.52, "resistivity_times_mean_free_path_1e-16_ohm_m2": 16.3}, "ground_state": {"method": "r²SCAN", "program": "our DFT code", "energy_above_hull_meV_per_atom": 17, "magnetic_order_without_4f_moments": "none"}, "notes_on_the_results": {"notes": ["On their own k-mesh, these sums have 0.49 states per eV and atom at the Fermi level.", "The remaining notes are on the crystal's structure and ground state.", "The crystal lies 17 meV per atom above another structure of this formula, one built by analogy with a form of LuIn, in space group P4/mmm."]}, "run_times": {"this_property": ["Our DFT code, r²SCAN single point with band energies, 3 runs (2 atoms, 864 k-points): from 6 s (bands at 70 k-points) to 9 s (bands at 320 k-points) on 4 vCPUs (AMD EPYC), summing to 22 s.", "BoltzTraP2, band interpolation and Boltzmann transport, 2 runs (2 atoms, 3 bands): 10 s (70 irreducible k-points) and 10 s (168 irreducible k-points) on 4 vCPUs (AMD EPYC).", "Together these used 2.8 vCPU-minutes."]}}